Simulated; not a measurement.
{"formula": "Ti2GeC", "space_group": "P6_3/mmc", "property": "sound speeds, the Debye temperature, and rough estimates of the thermal conductivity", "method": {"name": "Christoffel's equation for sound, starting from the crystal as relaxed in RPBE", "program": "dft", "run_in": "RPBE", "by_quantity": ["Debye temperature, longitudinal speed of sound, transverse speed of sound: RPBE, from the elastic constants"], "in_general": "The elastic constants, from strained cells in the ground state's own method, give the speeds and the Debye temperature. Cahill's model gives the conductivity of a glass, and Slack's formula a rough one for the crystal, with no scattering calculated and the anharmonicity guessed from Poisson's ratio. In our test on 51 measured crystals, with r²SCAN's elastic constants, Slack's was typically off by a factor of 2.6, either way. The ground state's own program gives the stresses. Our own scripts fit the elastic constants to them, and apply the published formulas."}, "values": {"longitudinal_sound_speed_of_a_polycrystal_in_km/s": 7.18, "shear_sound_speed_of_a_polycrystal_in_km/s": 4.31, "Debye_mean_of_the_sound_speeds_in_km/s": 4.77, "highest_sound_speed_in_any_direction_in_km/s": 7.28, "lowest_sound_speed_in_any_direction_in_km/s": 4.12, "acoustic_impedance_of_a_polycrystal_in_MRayl": 39.1, "Debye_temperature_from_the_elastic_constants_in_K": 593, "least_lattice_thermal_conductivity_at_300_K_by_Cahill's_model_in_W/(m_K)": 1.24, "lattice_thermal_conductivity_at_300_K_by_Slack's_formula_in_W/(m_K)": null}, "structure": {"cell": {"a": 3.109, "c": 13.12}, "sites": [["Ti", "4f", "1/3", "2/3", 0.5884], ["Ge", "2c", "1/3", "2/3", 0.25], ["C", "2a", 0, 0, 0]], "relaxed_in": "RPBE", "starting_structure": "a calculated one from the Materials Project"}, "notes_on_the_results": {"notes": ["Sound, from the elastic constants by the DFT code's RPBE: in a polycrystal 7.18 km/s lengthwise and 4.31 in shear, from a bulk modulus of 146 GPa, a shear modulus of 101 GPa and a density of 5.45 g/cm³. Its acoustic impedance is 39.1 MRayl.", "The three waves' speeds in km/s are 7.07, 4.47 and 4.29 along a; 7.07, 4.47 and 4.47 along c. Over all directions they range from 4.12 to 7.28.", "Debye temperature: 593 K, from a mean speed of 4.77 km/s, which is over the single crystal's directions and weights the slowest waves most.", "Cahill's model gives 1.24 W/(m K) at 300 K for the conductivity that its lattice would have as a glass, which is roughly the least that it could have.", "In RPBE it is a metal, whose electrons carry and scatter heat, so Slack's estimate is left out."]}, "run_times": {"this_calculation": ["RPBE relaxation in a fixed cell for the elastic constants, 4 runs (8 atoms, 2,904 k-points): from 7 s (3 steps) to 75 s (4 steps) on 16 vCPUs, summing to 2.6 min."]}}